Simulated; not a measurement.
{"formula": "SrPb(OH)2Br2", "space_group": "Cm", "property": "spin–orbit splittings at the band edges", "method": {"name": "r²SCAN with spin–orbit coupling", "program": "dft", "known_error": "In our tests on 11 semiconductors with no atom heavier than tellurium, r²SCAN's split-off energies were typically 5% under the measured ones (in Carrier and Wei, arXiv:cond-mat/0403409), while its gaps are usually too narrow, and its spin splittings have had only one test against measurement (Sakano et al., arXiv:1205.3005)."}, "notes": ["The bands, and so the gap, were made self-consistent with spin–orbit coupling, with no atom moved.", "Coordinates of k are in the reciprocal axes of the conventional cell.", "The remaining notes are on the crystal's structure and ground state.", "The gap in r²SCAN is typically 20 to 30% too narrow, by our tests.", "With spin–orbit coupling a gap in r²SCAN is usually too narrow, so it needn't be nearer the real one than the gap without."], "structure": {"cell": {"a": 11.566, "b": 4.08, "c": 7.511, "beta": 118.02}, "sites": [["Sr", "2a", 0, 0, 0], ["Pb", "2a", 0.3495, 0, 0.4991], ["O", "2a", 0.3748, 0, 0.8259], ["O", "2a", 0.968, 0, 0.6447], ["H", "2a", 0.0389, 0, 0.6109], ["H", "2a", 0.2933, 0, 0.8321], ["Br", "2a", 0.5858, 0, 0.3902], ["Br", "2a", 0.7287, 0, 0.0396]], "relaxed_in": "r²SCAN", "starting_structure": "a calculated one from the Open Quantum Materials Database"}, "values": {"r²SCAN_gap_without_the_coupling_eV": 3.69, "r²SCAN_gap_with_the_coupling_eV": 3.24, "valence_top_at": "near k = (1, 0.1, 0)", "conduction_bottom_at": "near k = (0.94, 0, −0.26)", "valence_spin_splitting_meV": 70, "valence_spin_splitting_coefficient_α_eV_Å": 0.27, "conduction_spin_splitting_meV": 160}, "ground_state": {"method": "r²SCAN", "program": "dft", "energy_above_hull_meV_per_atom": 0, "magnetic_order": "none"}, "notes_on_the_results": {"notes": ["Without the coupling, neither edge is a threefold level that lies clear of the other bands, so no split-off energy is given.", "Spins at the valence edge: the band's two branches lie 70 meV apart. The edge lies 0.160 Å⁻¹ from the zone-boundary point k = (1, 0, 0), where time reversal makes them meet, and 29 meV higher than the band there. Near that point they part by 2αk, with a linear coefficient α of 0.27 eV Å along [0 1 0], 0.09 roughly along [3 0 2], and next to nothing at right angles to both. The spins keep mostly to one axis, roughly along [0 0 1]. Their component along it makes up 91% of their squared length, with each direction of k weighted by its splitting squared. Rashba's pattern makes up 52% of the spins' squared length, with the same weights.", "Spins at the conduction edge: the band's two branches lie 164 meV apart, with their spins along [0 1 0]. The edge is a valley away from the k-points at which time reversal makes them meet, so it has no linear coefficient. Of such points the band comes nearest to the edge at the zone-boundary point k = (1, 0, −0.5), 73 meV higher, near which its branches part by 2αk, with α of 0.71 eV Å along [1 0 −3], 0.44 along [0 1 0], and next to nothing at right angles to both."]}, "run_times": {"this_property": ["r²SCAN+SOC single point with band energies (8 atoms, 60 k-points, with a search for the band edges over many further k-points): 17 s on 16 vCPUs (AMD EPYC)."]}}